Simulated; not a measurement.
{"formula": "Hf4GeC2As", "space_group": "P-6m2", "property": "optical response and colour of a metal", "method": {"name": "r²SCAN", "program": "dft", "known_error": "In our tests on 21 metals, its reflectance near 633 nm missed the measured one by 4 percentage points in the median, but by 19 to 28 in copper, TiN and AuAl₂, and in an earlier test by 38 in VN."}, "notes": ["The spectrum is that of independent particles, without local fields or spin–orbit coupling. The free electrons' damping isn't calculated, but taken as 0.1 eV. The transitions between bands are smeared by 0.1 eV, and their lifetimes, which would smooth peaks and dips, are left out.", "A reflectance is a flat surface's at normal incidence, and the colour is that of its mirror reflection in daylight. They and ε are means over polarisations. The film is free-standing and has that mean ε, and the sunlight is AM1.5G. The sphere is far smaller than the wavelength, and a value for a range is a mean over photon energy. The dip is the lowest clear local minimum from 390 to 750 nm, and its place is only rough.", "The lowest plasmon is taken as the first energy at which ε₁ rises through zero with an ε₂ under 2, or under 5 if that zero is sharp. The strongest peak of energy loss can lie far higher. Over 8 eV ε₁ often grazes zero, so the plasmon can be many eV wide, and another zero could have counted. Its energy hasn't been tested against measurement."], "values": {"unscreened_plasma_energy_of_free_electrons_eV": 3.64, "least_unscreened_plasma_energy_over_polarisations_eV": 2.19, "polarisation_of_plasmon_and_onset": "across c", "lowest_plasmon_eV": 20.13, "interband_onset_eV": null, "reflectance_percent": {"450 nm": 48, "550 nm": 49, "633 nm": 55, "650 nm": 56}, "permittivity_at_633_nm": {"ε1": -1.2, "ε2": 18}, "dip_in_reflectance": {"wavelength_nm": 400, "reflectance_percent": 40}, "interband_ε2": {"0.5 eV": 56, "0.75 eV": 28, "1 eV": 22, "1.25 eV": 22, "1.5 eV": 25, "2 eV": 17, "3 eV": 11, "5 eV": 9.1}, "plasmonic_quality_−ε1/ε2_at_633_nm": 0.07, "colour_CIELAB": {"L*": 76, "a*": 4, "b*": 3, "C*": 5}, "sunlight_absorbed_by_an_opaque_piece_percent": 47, "daylight_through_a_10_nm_film_percent": 30, "width_of_hyperbolic_range_eV": 0.0, "absorption_of_a_small_sphere_in_water_um2_per_um3": {"400 to 700 nm": 16, "700 to 1350 nm": 5.0}, "mean_interband_ε2_from_800_to_2500_nm": 27}, "structure": {"cell": {"a": 3.37, "c": 12.878}, "sites": [["Hf", "2g", 0, 0, 0.3538], ["Hf", "2h", "1/3", "2/3", 0.1618], ["Ge", "1a", 0, 0, 0], ["C", "2i", "2/3", "1/3", 0.2572], ["As", "1d", "1/3", "2/3", 0.5]], "relaxed_in": "r²SCAN", "starting_structure": "a calculated one from the Open Quantum Materials Database"}, "ground_state": {"method": "r²SCAN", "program": "dft", "energy_above_hull_meV_per_atom": 38, "magnetic_order": "none"}, "notes_on_the_results": {"notes": ["The free electrons' plasma energy is 3.64 eV (4.2 across c and 2.2 along c). The plasmon is given for light polarised across c, where the crystal conducts best. That polarisation's ε₁ first rises through zero at 0.97 eV, but with an ε₂ of 23 that is too damped to count as a plasmon. The lowest zero that is sharp, or has little loss, is the plasmon at 20.13 eV.", "Up to 8 eV, the mean ε₂ of the transitions between bands has a local peak of 29 at 1.6 eV. For light polarised across c, the ε₂ of the transitions between bands is already over 1 at 0.3 eV, the lowest energy that is looked at, so no onset is given. A clear window, in which it stays under 1 just above the plasmon, is looked for only where the plasmon lies under 5 eV.", "At 633 nm, by axis, ε is −6.2 + 20i across c and 8.7 + 15i along c. Depending on the polarisation, it reflects 60% across c and 44% along c, a contrast of 16 points.", "The absorption of a small sphere of it in water has no strong, clear peak between 0.5 and 5 eV, but rises to 50 μm² per μm³ by 5 eV. The sphere's plasmon needs ε₁ near −3.5 and a small ε₂.", "From 1.66 eV to 2.50 eV, ε₁ is negative for one polarisation and positive for another, and that is the widest of several such stretches. But to count as hyperbolic it has to be larger in size than ε₂ in both, and no such range is 0.05 eV wide. Within that stretch it comes nearest at 1.84 eV, where ε is −8.1 + 24i across c and 9.5 + 16i along c."]}, "run_times": {"this_property": ["r²SCAN single point with independent-particle optics (8 atoms, 676 k-points, 130 bands, k·p interpolation between the k-points): 75 s on 4 vCPUs (AMD EPYC)."]}}